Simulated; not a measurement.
{"step": "NH3* → NH2* + H*", "covered_by": "(CH3)3CN*, 5 in the cell, or 2.9 a nm²", "face": "Mo(110)", "about": "Part of a network of reactions for the thermal atomic layer deposition of Mo on itself. The slab was cut from the crystal at rev-vdW-DF2's lattice (a = 3.149 Å), and is 6.7 Å thick, with its lowest 50% of atoms held. In rev-vdW-DF2's tests of this slab with Cl, CO and an adatom, a finer k-mesh than the energies' moved an energy of adsorption by up to 0.03 eV (1.5%), a wider cell (where the site was the same) by 0.02 eV (0.8%), and more held layers by 0.02 eV (0.9%), where the percentages are of those energies' mean size. ", "method": "Plane-wave PAW DFT in our DFT code. rev-vdW-DF2 made the structures and vibrations, from starts that learned potentials proposed, and r²SCAN+rVV10, optB88-vdW and RPBE are single points on those structures. optB88-vdW is close kin to rev-vdW-DF2, so their agreement shows little. RPBE has no dispersion, so it binds large fragments too weakly, to the slab and to each other. A star marks what is adsorbed. Energies are electronic, with no zero-point energy unless they say so. PET-MAD ran with D3 dispersion. The slab is Mo100, with its lowest 50 atoms held, in a cell of 1.75 nm² by 25 Å, with a dipole correction. Its k-mesh is 2×2 shifted for structures and 3×3 for energies, which are extrapolated from a Gaussian smearing of 0.2 eV. Each energy had a search for lower electronic states. rev-vdW-DF2's also tested for a magnet, and the other methods have spin only where it found one. In a bond or a structure the slab's atoms are marked (s) and the layer's (l), and z is from the slab's highest atom under the layer alone. Atoms count as bonded within 1.22 times the sum of their covalent radii plus 0.1 Å, and hollows of different stacking aren't told apart. Wavenumbers are with the slab held still, so by the reduced mass the stretch of a bond to one of its atoms is too low, by up to about half where that atom is much the lighter. The layer is held still too, so the stretch of a heavy atom's bond to one of its light atoms can be several times too low. The layer's copies are spectators, and whatever the equation names is added to them. Every structure has that same count, which stay whole on the slab but are arranged anew, and its energy is taken against the layer alone, as its own search arranged it, which needn't be the lowest way. What is added can squeeze the spectators into the rest of a small cell, which can cost more than on a wide face at this coverage. Only a metal atom that is added, bare or in a complex, may bond to spectators, and not if one of its ligands is their like. Any other bond to one counts as another species, and so as another step. Whether such a layer would form, or last at a process's temperature, isn't tested here. Each reactant and product is at its lowest found, in a cell of its own with the whole layer.", "the_layer_alone_in_rev-vdW-DF2": {"copies_by_their_bonds": {"N to 3 Mo": 5}}, "search": "The learned potential PET-MAD began 18 scans and 40 guesses with the bonds half made, tried tops in 112 further arrangements of the spectators, and refined the lowest. DFT tried 3 of its lowest paths, and a lower one may exist. Moves between sites, of the spectators too, are taken to be faster than the step.", "known_errors": ["Against 15 barriers of small molecules on Ru, Rh, Ir and NiAl, derived from measurements (three are those of functionals that match molecular beams, one of them RPBE), the mean absolute error was 0.41 eV (46% of the mean size) in rev-vdW-DF2, 0.50 (55%) in r²SCAN+rVV10, 0.35 (39%) in optB88-vdW and 0.16 (18%) in RPBE. On average rev-vdW-DF2 put the 7 from the gas 0.56 eV (77%) too low, the 5 splittings on the surface 0.29 eV (31%) too low and the 3 recombinations 0.28 eV (22%) too high. In rev-vdW-DF2, 29 differences between them of over 0.2 eV (0.87 on average) were 58% off, and 86% had the right sign. So rev-vdW-DF2 missed our pass mark (0.2 eV and 25%, with differences under 50% off and 85% right in sign). RPBE met it. Trends between faces are barely tested. No measured case had a halogen, a precursor or a large ligand, or was on Mo or a silicide.", "That check is of clean faces. Among spectators only two values were checked, water's binding among O on Ru and CO's barrier to burning among O on Rh (with 0.44 of a layer, against the measured 0.5), and the mean absolute error was 0.18 eV (20% of the mean size) in rev-vdW-DF2, 0.33 (37%) in r²SCAN+rVV10, 0.18 (21%) in optB88-vdW and 0.27 (30%) in RPBE. These are too few for a pass.", "A lower arrangement may exist. A fragment that is no step's reactant has seldom had such a start.", "Of 161 random states and tops on covered faces, a search twice as long from another seed found one lower by over 0.1 eV for 29 (18%), by 1.12 eV at most, and only a higher one for 25. It found one for 1 of the 2 that had none.", "In 14 random cases with no spin in the narrower cells, VASP's r²SCAN+rVV10 gave the saddles' heights over their two ends within 0.008 eV of this program's on average (1.0% of their mean size), and 0.04 eV at worst."], "outcome": "The top is a saddle that was converged on DFT's forces, with a negative curvature along its mode. DFT relaxations from its two sides gave the structures before and after it. Those could stop at 0.05 eV/Å, so either may be a shelf and no true minimum.", "top_above_the_reactants_eV": {"covered": {"rev-vdW-DF2": 0.65, "r²SCAN+rVV10": 0.7, "optB88-vdW": 0.71, "RPBE": 0.76, "range": "0.11 eV, 16% of their mean size (0.06 eV without RPBE)"}, "clean": {"rev-vdW-DF2": 0.76, "r²SCAN+rVV10": 0.78, "optB88-vdW": 0.82, "RPBE": 0.92}}, "top_above_the_free_molecule_eV": {"covered": {"rev-vdW-DF2": -0.16, "r²SCAN+rVV10": -0.18, "optB88-vdW": -0.13, "RPBE": 0.64, "range": "0.82 eV, 295% of their mean size (0.05 eV without RPBE)", "signs": "differ, but only by RPBE's"}, "clean": {"rev-vdW-DF2": -0.35, "r²SCAN+rVV10": -0.44, "optB88-vdW": -0.3, "RPBE": 0.26}}, "top_above_the_products_eV": {"covered": {"rev-vdW-DF2": 1.66, "r²SCAN+rVV10": 1.76, "optB88-vdW": 1.7, "RPBE": 1.64, "range": "0.12 eV, 7% of their mean size (0.10 eV without RPBE)"}, "clean": {"rev-vdW-DF2": 1.59, "r²SCAN+rVV10": 1.68, "optB88-vdW": 1.64, "RPBE": 1.57}}, "reaction_energy_eV": {"covered": {"rev-vdW-DF2": -1.01, "r²SCAN+rVV10": -1.06, "optB88-vdW": -0.99, "RPBE": -0.88, "range": "0.18 eV, 18% of their mean size (0.07 eV without RPBE)", "signs": "agree"}, "clean": {"rev-vdW-DF2": -0.83, "r²SCAN+rVV10": -0.9, "optB88-vdW": -0.82, "RPBE": -0.65}}, "rise_of_the_top_from_the_clean_face_eV": {"rev-vdW-DF2": 0.2, "r²SCAN+rVV10": 0.25, "optB88-vdW": 0.17, "RPBE": 0.39, "range": "0.22 eV, 87% of their mean size (0.08 eV without RPBE)", "signs": "agree"}, "rates": {"about": "By transition-state theory, at kT/h over the highest in free energy of the top and the two sides, with no tunnelling, diffusion or count of equivalent paths. Where two fragments meet, a constant is per site, and is to be multiplied by both coverages. The adsorbate's atoms vibrate harmonically on a rigid slab, with imaginary modes and those under 50 cm⁻¹ raised to that, which understates the entropy of what is loosely bound. They leave out the layer's own vibrations and the entropy of its arrangements.", "°C": [200, 300, 400], "forward": {"rev-vdW-DF2_zero_point_change_to_the_top_eV": -0.18, "rev-vdW-DF2_prefactor_over_the_top_at_300_°C_per_s": "2.3e+12", "log10_rate_constant_per_s": {"rev-vdW-DF2": [7.4, 8.3, 8.9], "r²SCAN+rVV10": [6.9, 7.9, 8.6], "optB88-vdW": [6.7, 7.7, 8.4], "RPBE": [6.2, 7.3, 8.1], "range": [1.2, 1.0, 0.8], "range_without_RPBE": [0.7, 0.6, 0.5]}}, "backward": {"rev-vdW-DF2_zero_point_change_to_the_top_eV": -0.04, "rev-vdW-DF2_prefactor_over_the_top_at_300_°C_per_s": "1.5e+13", "log10_rate_constant_per_s": {"rev-vdW-DF2": [-4.2, -1.1, 1.1], "r²SCAN+rVV10": [-5.2, -2.0, 0.3], "optB88-vdW": [-4.6, -1.5, 0.8], "RPBE": [-3.9, -0.9, 1.2], "range": [1.3, 1.1, 0.9], "range_without_RPBE": [1.0, 0.9, 0.8]}}, "from_the_gas": {"about": "Of an ideal gas that is trapped at every collision, and then either leaves or takes this step, on 15 sites a nm². It assumes a free way to where the path begins, which may be a ready hole in the layer, so the real chance may be orders of magnitude lower.", "collisions_per_site_and_s_at_10_Pa": [20000.0, 18000.0, 16000.0], "log10_chance_per_collision_if_the_way_in_is_free": {"rev-vdW-DF2": [-0.8, -1.1, -1.4], "r²SCAN+rVV10": [-0.6, -0.9, -1.2], "optB88-vdW": [-1.1, -1.4, -1.6], "RPBE": [-9.2, -8.1, -7.3], "range": [8.6, 7.2, 6.1], "range_without_RPBE": [0.5, 0.5, 0.4]}}}, "in_rev-vdW-DF2": {"apart": {"NH3*": "N to 1 Mo", "H*": "H to 3 Mo", "NH2*": "N to 2 Mo"}, "along_the_path": {"before": {"eV_against_the_top_on_the_structures_mesh": -0.61, "parting_N1–H4_Å": 1.03, "bonded": "N to 1 Mo"}, "top": {"eV_against_the_top_on_the_structures_mesh": 0.0, "parting_N1–H4_Å": 1.33, "bonded": "N to 2 Mo; H to 1 Mo"}, "after": {"eV_against_the_top_on_the_structures_mesh": -1.37, "parting_N1–H4_Å": 2.3, "bonded": "N to 2 Mo; H to 3 Mo"}}, "at_the_top": {"bonds_to_the_slab_Å": {"N1–Mo(s)": [2.23, 2.44], "H4–Mo(s)": [1.92]}, "own_bonds_Å": {"N1–H2": 1.03, "N1–H3": 1.03, "N1–H4": 1.33}, "bader_charge_e": -0.32, "bader_charges_e": {"N1": -1.12, "H2": 0.36, "H3": 0.38, "H4": 0.06}, "work_function_eV": {"the_layer_alone": 3.5, "with_it": 3.36}, "wavenumbers_cm-1": "1273i 177 231 392 436 534 792 978 1436 1574 3295 3376", "to_the_nearest_spectators_Å": ["H3–H(l) 1.98", "H2–H(l) 2.19", "H2–H(l) 2.46"], "structure_Å": "N1 0.00 0.00 1.81; H2 -0.57 -0.66 2.36; H3 0.67 0.45 2.45; H4 -1.06 0.74 1.49; Mo(s) 0.78 -1.01 -0.02; Mo(s) -0.27 1.52 -0.07; H(l) 2.40 1.24 2.97; H(l) -2.43 0.03 3.30; H(l) -2.20 -2.42 2.88"}}, "notes": ["Some of the clean face's values are from a cell of another width."], "doubts": ["The barrier to getting through the layer from the gas has no estimate here, and may be what limits this step."], "run_times": ["a search for a fragment's layers with the learned potential PET-MAD (226 atoms): 4,236 s on 16 vCPUs (AMD EPYC).", "anneals by molecular dynamics, and relaxations with a learned potential, and not DFT (170 atoms): 142 s on one shared H100.", "relaxations with a learned potential, and not DFT (170 atoms): 2 s on one shared H100.", "rev-vdW-DF2 relaxation of a slab in our DFT code, 4 runs (170 atoms): 277 to 563 s each on 16 vCPUs (AMD EPYC).", "a run of our DFT code that needed more memory, 2 runs (170 to 174 atoms): 297 to 372 s each on 16 vCPUs (AMD EPYC, Intel Xeon).", "rev-vdW-DF2 single point on a slab in our DFT code, with a search for lower electronic states, 2 runs (170 to 174 atoms): 303 to 326 s each on 32 vCPUs (AMD EPYC).", "a search for a fragment's poses with the learned potential PET-MAD (104 atoms): 131 s on 16 vCPUs (Intel Xeon).", "a search for a step's saddles with the learned potential PET-MAD, 2 runs (104 to 174 atoms): 1,687 to 2,394 s each on 16 vCPUs (AMD EPYC, Intel Xeon).", "a search for a fragment's poses among spectators with the learned potential PET-MAD (174 atoms): 461 s on 16 vCPUs (AMD EPYC).", "rev-vdW-DF2 search for a saddle and its ends in our DFT code, with the learned potential PET-MAD choosing the steps (174 atoms): 1,789 s on 16 vCPUs (AMD EPYC).", "r²SCAN+rVV10 single point on a slab in our DFT code, with a search for lower electronic states, 2 runs (170 to 174 atoms): 345 to 703 s each on 16 vCPUs (AMD EPYC, Intel Xeon).", "optB88-vdW single point on a slab in our DFT code, with a search for lower electronic states, 2 runs (170 to 174 atoms): 108 to 116 s each on 16 vCPUs (AMD EPYC).", "RPBE single point on a slab in our DFT code, with a search for lower electronic states, 2 runs (170 to 174 atoms): 95 to 343 s each on 16 vCPUs (AMD EPYC, Intel Xeon).", "rev-vdW-DF2 single point on a slab in our DFT code, with a search for lower electronic states (170 atoms): 82 s on 16 vCPUs (AMD EPYC).", "rev-vdW-DF2 force constants of an adsorbate by finite differences in our DFT code (174 atoms): 1,103 s on 16 vCPUs (AMD EPYC)."]}